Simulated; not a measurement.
{"formula": "Pb2Ti3O8", "space_group": "C2/m", "property": "point defect", "of": {"defect": "Cl on O's site", "site": ["O", "4i", 0.4022, 0, 0.5365]}, "method": {"name": "HSE06 supercell at one k-point, with the atoms held where r²SCAN+rVV10 left them after a search in PBEsol, and corrected for its size", "program": "VASP 6.6.1, with our DFT code for the band gap and the permittivities, and pydefect 0.10.1 for the correction", "known_error": "Twenty donors' levels were 0.13 eV from measured ones on average, but the eight deeper than 0.1 eV were 0.3 off and the worst 1.2."}, "notes": ["Only the nearest neighbours are listed, so longer bonds may be left out.", "In such a compound of Pb and Ti, HSE06's gap may be too wide as well as too narrow, and the levels' depths err with it.", "The remaining notes are on the crystal's structure and ground state.", "The gap in r²SCAN+rVV10 is typically 20 to 30% too narrow, by our tests."], "caution": "Some of these results are doubtful; see the notes after them.", "values": {"host_band_gap_eV": 2.81, "stable_charges": null, "transition_levels": [{"charges": "+1/0", "above_valence_band_eV": null, "below_conduction_band_eV": null}]}, "structure": {"cell": {"a": 12.214, "b": 5.999, "c": 5.133, "beta": 109.71}, "sites": [["Pb", "4i", 0.2933, 0, 0.8368], ["Ti", "2a", 0, 0, 0], ["Ti", "4h", 0, 0.2591, 0.5], ["O", "4i", 0.0874, 0, 0.3974], ["O", "4i", 0.4022, 0, 0.5365], ["O", "8j", 0.0905, 0.2273, 0.8908]], "relaxed_in": "r²SCAN+rVV10", "starting_structure": "a calculated one, made by putting other elements into a structure from the Materials Project or the Crystallography Open Database and relaxing it with the learned potential PET-OMat"}, "ground_state": {"method": "r²SCAN+rVV10", "program": "our DFT code", "energy_above_hull_meV_per_atom": 39, "magnetic_order": "none"}, "notes_on_the_results": {"notes": ["Charges from +1 to −1 were calculated, in a supercell of 65 atoms whose images lie 9.7 Å apart. There, at one mean-value k-point, away from Γ, VASP relaxed twelve defect structures with PBEsol, and then, with r²SCAN+rVV10, the best at each charge that the defect held. A relaxation stops, often at its first step in the second functional, once it is predicted to gain under 4 meV more in the first or 8 meV in the second, and that gain is counted. One that runs out of steps may have up to 50 meV left. The size correction (after Kumagai and Oba) uses a static permittivity of 27 to 83 by axis. Of three sites it is on the one that is lowest at a charge of +1, by 0.19 and 0.35 eV in PBEsol. Its other charges were started only there, and on another site its levels may differ.", "VASP then ran HSE06 on two of the defect's structures and on the perfect cell, with the atoms held. Those are the states that were stable in r²SCAN or might become so, and the hybrid hasn't tested any other charge. The valence-band top is the perfect cell's highest level, moved by r²SCAN's step from its k-point to the true top, and the gap of 2.8 eV is HSE06's by our DFT code. These values leave out spin–orbit coupling, which narrows the ground state's gap by 0.06 eV.", "The study in r²SCAN has these doubts. An electron traps itself beside it by 0.34 eV, and in the perfect crystal by 0.34 eV, so the defect hardly binds it, and the energy and levels at a charge of 0 aren't counted. The hybrid ran only on its structures, so a level beside a charge of 0 isn't settled here either.", "As the Fermi level rises through the gap, the defect's charge seems to go from +1 to 0. (+1/0) isn't settled, and came out 2.45 eV above the valence-band top and 0.37 eV below the conduction-band bottom. No negative state was found to be stable in the gap (but no starting structure put a second electron into the first one's distortion).", "Counting from the valence-band top, the study from r²SCAN+rVV10's energies, in the same gap, has (+1/0) at 2.47 eV. That study's energy at a charge of 0 isn't plain r²SCAN's, whose self-interaction tends to spread a carrier. The trapped electron's energy is taken from its orbital, as calculated in the same structure without that carrier. Not all of that study's levels are settled.", "At a charge of +1, it has 2 Ti at 2.59 Å, 1 Pb at 2.72 Å and 4 O at 2.88 to 3.04 Å, where O had 2 Ti at 1.92 Å, 1 Pb at 2.35 Å and 3 O at 2.54 to 2.76 Å, and lies 0.7 Å off the site. At a charge of 0, with one unpaired electron and 64% of the atoms' spin on one Ti, it has 2 Ti at 2.55 to 2.59 Å, 1 Pb at 2.73 Å and 4 O at 2.86 to 3.06 Å, where O had 2 Ti at 1.92 Å, 1 Pb at 2.35 Å and 3 O at 2.54 to 2.76 Å, and lies 0.7 Å off the site.", "With self-interaction taken out, the study in r²SCAN traps an electron 0.34 eV from the conduction-band bottom, at a charge of 0. Methods can differ by half an eV or more on such a carrier, even on one structure.", "At a charge of −1 the extra electrons spread widely from each of the search's usual starting structures that settled in PBEsol, whose conduction band lies too low. So four distorted starting structures were relaxed again at a k-point where that band lies 0.18 eV higher. None gave a settled structure with those electrons localised in the gap. A DX centre isn't ruled out."]}, "run_times": {"this_property": ["Our DFT code, r²SCAN single point, 2 runs (13 atoms): 8 s (60 k-points) and 14 s (240 k-points) on 4 vCPUs (Intel Xeon 6975P-C).", "Our DFT code, r²SCAN single point with band energies, 3 runs (13 atoms): from 10 s (60 k-points, bands at 10 k-points) to 32 s (60 k-points, bands at 116 k-points) on 4 vCPUs, summing to 56 s.", "Our DFT code, HSE06 single point (13 atoms, 60 k-points): 39 s on 16 vCPUs (AMD EPYC).", "Our DFT code, r²SCAN DFPT Γ-point phonons, permittivity and Born charges with their ground state (13 atoms, 84 k-points, further k-points of its own for the field's response): 1.9 min on 4 vCPUs (Intel Xeon Platinum 8488C).", "pydefect, finite-size charge corrections, 15 runs: 2 to 3 s each on 4 vCPUs (AMD EPYC), summing to 35 s.", "Its runs, timed or not, include those on the perfect crystal, and the semilocal search for the defect's structures."]}}